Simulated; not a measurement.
{"step": "Ta(NH)I4* → Ta(HI)NI3*", "face": "ε-TaN(10-11)", "about": "Part of a network of reactions for the thermal atomic layer deposition of TaN on itself. The slab was cut from the crystal at rev-vdW-DF2's lattice (a = 5.210, c = 2.913 Å), and is 9.2 Å thick, with its lowest 58% of atoms held and N outermost. In rev-vdW-DF2 it had the lowest surface energy of 12 endings with the film's own formula, of 4 low-index faces that aren't polar, each in its smallest cell. In rev-vdW-DF2's tests of this slab with Cl, CO and an adatom, a finer k-mesh than the energies' moved an energy of adsorption by up to 0.02 eV (0.7%), a wider cell (where the site was the same) by 0.006 eV (0.3%), and more held layers by 0.03 eV (1.1%), where the percentages are of those energies' mean size. Vibrations are taken on a rigid slab, so by the reduced mass the stretch of a bond to one of its N, other than H's, can be a quarter or more too low. The film is taken to be this form of the crystal, though it may grow in another, or be amorphous.", "method": "Plane-wave PAW DFT in our DFT code. rev-vdW-DF2 made the structures and vibrations, from starts that learned potentials proposed, and r²SCAN+rVV10, optB88-vdW and RPBE are single points on those structures. optB88-vdW is close kin to rev-vdW-DF2, so their agreement shows little, and RPBE has no dispersion, so it binds large fragments too weakly. A star marks what is adsorbed. Each fragment is alone in its cell on a clean face, where a film that grows is crowded and rough. Energies are electronic, with no zero-point energy unless they say so. The slab is Ta48N48, with its lowest 56 atoms held, in a cell of 1.12 nm² by 27.5 Å, with a dipole correction. Its k-mesh is 2×2 shifted for structures and 3×3 shifted for energies, which are extrapolated from a Gaussian smearing of 0.2 eV. Each energy had a search for lower electronic states. rev-vdW-DF2's also tested for a magnet, and the other methods have spin only where it found one. Wavenumbers are with the slab held still, so by the reduced mass the stretch of a bond to one of its atoms is too low, by up to about half where that atom is much the lighter. Reactants and products are each at their lowest found, and apart, from runs that aren't among those timed here. Atoms count as bonded within 1.22 times the sum of their covalent radii plus 0.1 Å, and hollows of different stacking aren't told apart.", "search": "The learned potential PET-MAD began 36 scans and 80 guesses with the bonds half made, and refined the lowest. DFT tried 1 of the lowest paths, and a lower one may exist. Moves between sites and conformers are taken to be faster than the step. One calculator jumped between all these structures, which is the likely cause of any warning on its trajectory's energy.", "known_errors": ["Against 15 barriers of small molecules on Ru, Rh, Ir and NiAl, derived from measurements (three are those of functionals that match molecular beams, one of them RPBE), the mean absolute error was 0.41 eV (46% of the mean size) in rev-vdW-DF2, 0.50 (55%) in r²SCAN+rVV10, 0.35 (39%) in optB88-vdW and 0.16 (18%) in RPBE. On average rev-vdW-DF2 put the 7 from the gas 0.56 eV (77%) too low, the 5 splittings on the surface 0.29 eV (31%) too low and the 3 recombinations 0.28 eV (22%) too high. In rev-vdW-DF2, 29 differences between them of over 0.2 eV (0.87 on average) were 58% off, and 86% had the right sign. So rev-vdW-DF2 missed our pass mark (0.2 eV and 25%, with differences under 50% off and 85% right in sign). RPBE met it. Trends between faces are barely tested. No measured case had a halogen, a precursor or a large ligand, or was on Mo or a silicide.", "In all 26 whole reactions that were checked against tabulated enthalpies (of metal halides, carbonyls and RuO₄), all four methods put the way from the gaseous precursor to the film too far uphill, by a mean 1.6 to 1.9 eV a molecule (47% to 57% of the mean size). Their spread doesn't show this error, and how it's shared among the steps is unknown.", "A random 162 steps were searched again on PET-MAD alone, about three times as hard and from another seed. In rev-vdW-DF2 its top was over 0.1 eV lower (about 14% of a typical barrier) in 24, and that much higher in 11. Only 10 of the lower ones were converged saddles that lead to the products, and those were at most 0.5 eV lower.", "As a test of the program alone, VASP made r²SCAN+rVV10 single points on the same structures for 1099 steps of smaller fragments without spin. Its barriers differed from our DFT code's by a mean 0.004 eV (0.6% of their mean size), and by at most 0.03."], "outcome": "On the lowest proposed path DFT couldn't converge this step's saddle, so the barrier is only an estimate, which may be too high or too low. The top is no stationary point: DFT relaxed it with its reacting coordinates held where PET-MAD's path was highest, and with springs on any other bond within the adsorbate that was about to part. ", "reaction_energy_eV": {"rev-vdW-DF2": 1.29, "r²SCAN+rVV10": 1.37, "optB88-vdW": 1.29, "RPBE": 1.22, "range": "0.15 eV, 12% of their mean size (0.08 eV without RPBE)", "signs": "agree"}, "in_rev-vdW-DF2": {"apart": {"Ta(NH)I4*": "Ta to 1 N and 2 Ta; I to 1 Ta (×2); I to 2 Ta; N to 2 Ta", "Ta(HI)NI3*": "Ta to 1 N and 2 Ta; I to 1 Ta (×3); N to 2 Ta"}, "at_the_top": {"bonds_to_the_slab_Å": {"Ta1–N(s)": [2.04], "Ta1–Ta(s)": [2.83, 2.91], "I2–Ta(s)": [2.94], "I3–Ta(s)": [2.88], "I5–Ta(s)": [2.86], "N6–Ta(s)": [2.13, 2.17]}, "own_bonds_Å": {"Ta1–I2": 2.94, "Ta1–I3": 3.01, "Ta1–I4": 3.23, "Ta1–I5": 3.2, "Ta1–N6": 1.87, "I4–H7": 1.61}, "bader_charge_e": -1.16, "bader_charges_e": {"Ta1": 1.65, "I2": -0.48, "I3": -0.49, "I4": 0.08, "I5": -0.53, "N6": -1.39, "H7": -0.01}, "work_function_eV": {"clean": 4.28, "with_it": 3.92}, "d_band_centre_of_the_bonded_atoms_when_clean_eV": 0.88, "largest_move_of_a_slab_atom_Å": 0.16, "wavenumbers_cm-1": "258i 216i 18 33 34 44 53 56 66 70 78 95 106 113 114 128 174 363 465 753 2278", "structure_Å": "Ta1 0.00 0.00 1.59; I2 -2.54 1.34 2.24; I3 2.24 -1.94 2.12; I4 -0.79 -1.49 4.35; I5 2.46 1.99 2.08; N6 -0.97 -1.25 0.60; H7 -1.42 -2.26 3.09; Ta(s) 1.24 0.22 -0.94; Ta(s) -2.02 0.31 -0.47; N(s) -0.24 1.30 0.04; Ta(s) 3.40 -2.33 -0.49; Ta(s) 3.43 2.86 -0.47; Ta(s) -0.66 -2.37 -1.18"}}, "run_times": ["a search for a fragment's poses with the learned potential PET-MAD (103 atoms): 1,013 s on 16 vCPUs (Intel Xeon).", "a search for a step's saddles with the learned potential PET-MAD (103 atoms): 2,050 s on 16 vCPUs (AMD EPYC).", "rev-vdW-DF2 search for a saddle and its ends in our DFT code, with the learned potential PET-MAD choosing the steps (103 atoms): 5,627 s on 16 vCPUs (AMD EPYC).", "rev-vdW-DF2 relaxation of a slab in our DFT code (96 atoms): 72 s on 16 vCPUs (AMD EPYC).", "rev-vdW-DF2 single point on a slab in our DFT code, with a search for lower electronic states, 3 runs (96 to 103 atoms): 88 to 1,680 s each on 16 vCPUs (AMD EPYC, Intel Xeon).", "r²SCAN+rVV10 single point on a slab in our DFT code, with a search for lower electronic states, 2 runs (96 to 103 atoms): 280 to 327 s each on 16 vCPUs (AMD EPYC).", "optB88-vdW single point on a slab in our DFT code, with a search for lower electronic states, 2 runs (96 to 103 atoms): 127 to 356 s each on 16 vCPUs (Intel Xeon).", "RPBE single point on a slab in our DFT code, with a search for lower electronic states, 2 runs (96 to 103 atoms): 96 to 103 s each on 16 vCPUs (AMD EPYC, Intel Xeon).", "rev-vdW-DF2 force constants of an adsorbate by finite differences in our DFT code, 2 runs (103 atoms): 421 to 659 s each on 16 vCPUs (AMD EPYC, Intel Xeon)."]}